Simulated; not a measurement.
{"molecule": "SiO", "what": "The cross section and rate for the ionisation of silicon monoxide by electrons, with its polarisability, in the gas", "formula": "OSi", "about": "Each species is calculated as one molecule in vacuum, in its lowest form found. Molecules are chosen to fill series, and some have never been made.", "series": ["The ions of MO, in the gas", "The ions of Si(O)Hₙ, in the gas", "The ions of Si(O)Meₙ, in the gas", "The ions of SiOFₙ, in the gas", "The ions of SiOClₙ, in the gas", "The ions of SiOBrₙ, in the gas", "The ions of SiOIₙ, in the gas", "The ions of SiO(OH)ₙ, in the gas"], "method": {"structure": "The lowest form found of the neutral, a singlet, from starts that the learned potential OrbMol-v2 proposed. It was relaxed in ωB97X-D3(BJ), in PySCF.", "cross_section": "The binary-encounter-Bethe (BEB) model of Kim and Rudd (Phys. Rev. A 50, 3954), a formula with no fitted constant, on the binding and kinetic energies of Hartree–Fock orbitals from PySCF 2.15.1. Those are in def2-TZVP. The level with the largest share (90%) of the orbital that ωB97X-D3(BJ)'s ion lacks is moved to ωB97M-V's vertical ionisation energy, as is any that lies above that, and the others keep Hartree–Fock's energies, which are often too deep. The rates depend strongly on those levels, so they're rougher than the peak. It's the total over all the ions that a collision gives, but leaves out excitation followed by autoionisation. Orbitals of like energies are listed together. Atoms beyond Ne have that basis uncontracted, and SBKJC core potentials, after Huo and Kim (Chem. Phys. Lett. 319, 576). Ionisation from those cores is left out.", "on_G₀W₀'s_levels": "The same sum, on ωB97X-D3(BJ)'s orbitals in that basis, with their binding energies from PySCF's G₀W₀ (density-fitted, by analytic continuation), and with no level moved. Each estimates a band of the photoelectron spectrum, without spin–orbit coupling, though beyond about 20 eV a real band often breaks up into satellites. Levels that DFT puts deeper than 40 eV only keep DFT's energies, and are marked so. A level's make-up is Löwdin's, in the free atoms' orbitals.", "dipole_and_polarisability": "ωB97M-V without its VV10 term, in PySCF, with all electrons in x2c-TZVPPall and diffuse functions. The polarisability is the electronic part alone, from the dipole in small static fields."}, "checks_against_measurements": ["On 13 measured peak cross sections of main-group molecules (etchants, CO2 and halides of Si, Ga, Ge and Sn), BEB on Hartree–Fock's levels is off by a mean of 1.54 Å² (20.6%), and it misses the limits that were set beforehand (20% in values, 50% in their differences, and 85% of those with the right sign). Its mean signed error is -9.8%, and its largest is 3.71 Å². Its differences between related molecules are 38% off, and 10 of the 11 that are clearly not zero have the right sign. On those 13, BEB on G₀W₀'s levels is off by 22.7%, and misses the limits too. On 7 more (alcohols, oxides of nitrogen and C2H2), which are too few to judge, the two are off by 12.5% and 20.6%, or 16.1% and 19.5% with a rough value for SiMe4.", "The rates, and the cross sections away from the peak, aren't checked.", "On 240 measured photoelectron bands up to 20 eV, of 50 small closed-shell molecules with no metal (matched in order), G₀W₀ is off by a mean of 0.24 eV (1.6%) and at most 1.0 eV, which passes the limit of 3% that was set beforehand. On 58 measured first bands of closed shells, many with heavy atoms, G₀W₀ is off by a mean of 0.15 eV (1.3%) and at most 0.5 eV, which passes the limit of 3% that was set beforehand. Radicals' aren't checked.", "On 16 measured polarisabilities (of hydrides, halides, three metallocenes and OsO4), ωB97M-V is off by a mean of 0.31 Å³ (3.6%), which passes the limit of 6% that was set beforehand, as do its trends. It had no case like this one, so this counts as unchecked."], "vertical_ionisation_energy_eV": {"ωB97M-V": 11.51, "PBE0-D3(BJ)": 11.41, "r²SCAN-D4": 11.34, "B2GP-PLYP-D3(BJ)": 11.63, "CCSD(T)": 11.57}, "Hartree–Fock_orbitals_[binding_eV,kinetic_eV,electrons]": [[11.9, 26.1, 2, "moved to the ionisation energy"], [12.9, 48.8, 4], [16.6, 45.7, 2], [34.3, 72.7, 2], [558.6, 794.6, 2]], "BEB_cross_section_Å²": {"12 eV": 0.0501, "15 eV": 0.612, "20 eV": 1.69, "30 eV": 3.11, "50 eV": 4.21, "70 eV": 4.45, "100 eV": 4.34, "200 eV": 3.47, "500 eV": 2.05, "1000 eV": 1.25}, "its_peak": {"eV": 74, "Å²": 4.46}, "BEB_rate_coefficient_for_Maxwellian_electrons_m³_per_s": {"kT = 2 eV": {"value": 7.7e-17, "with_the_methods'_highest_and_lowest_ionisation_energies": [7.4e-17, 8.3e-17]}, "kT = 3 eV": {"value": 7.8e-16, "with_the_methods'_highest_and_lowest_ionisation_energies": [7.5e-16, 8.1e-16]}, "kT = 5 eV": {"value": 5.7e-15, "with_the_methods'_highest_and_lowest_ionisation_energies": [5.6e-15, 5.9e-15]}, "kT = 10 eV": {"value": 3.1e-14, "with_the_methods'_highest_and_lowest_ionisation_energies": [3e-14, 3.1e-14]}}, "on_G₀W₀'s_levels": {"G₀W₀_levels_[binding_eV,kinetic_eV,electrons,make-up]": [[11.6, 36.7, 2, "44% O 2p, 36% Si 3s"], [12.1, 49.4, 4, "80% O 2p"], [15.1, 37.3, 2, "44% O 2p, 42% Si 3s"], [29.5, 73.3, 2, "77% O 2s"], [522.3, 793.9, 2, "100% O 1s", "DFT's"]], "BEB_cross_section_Å²": {"12 eV": 0.0339, "15 eV": 0.67, "20 eV": 1.83, "30 eV": 3.3, "50 eV": 4.48, "70 eV": 4.74, "100 eV": 4.63, "200 eV": 3.7, "500 eV": 2.19, "1000 eV": 1.33}, "its_peak": {"eV": 74, "Å²": 4.75}, "BEB_rate_coefficient_for_Maxwellian_electrons_m³_per_s": {"kT = 2 eV": 8.6e-17, "kT = 3 eV": 8.6e-16, "kT = 5 eV": 6.2e-15, "kT = 10 eV": 3.3e-14}, "agreement": "Its first level, at 11.59 eV, is 1% above ωB97M-V's vertical ionisation energy. Its peak is 6% above that on Hartree–Fock's levels, and its rate at kT = 3 eV is 10% above theirs."}, "in_ωB97M-V": {"dipole_moment_D": 3.36, "mean_polarisability_Å³": 4.35}, "atoms_in_ωB97X-D3(BJ)_Å": "Si 0.000 0.000 0.000; O -0.088 -1.296 0.764", "run_times": ["ωB97X-D3(BJ) relaxations of a neutral species, with its vibrations, and its single points in four functionals and with spin–orbit coupling, and its ions at that structure, its Hartree–Fock orbitals and its dipole in small fields, in PySCF (2 atoms): 40 s on 4 vCPUs (AMD EPYC).", "a repeat of a neutral's Hartree–Fock orbitals, in PySCF (2 atoms): 4 s on 16 vCPUs (AMD EPYC).", "ωB97X-D3(BJ) single points of a neutral and its cation, with the neutral's Hartree–Fock orbitals and G0W0 levels, in PySCF (2 atoms): 6 s on 4 vCPUs (AMD EPYC)."]}